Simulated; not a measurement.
{"formula": "FePdF6", "space_group": "R-3", "property": "effective masses", "method": {"name": "r²SCAN+U without spin–orbit coupling or phonons, as the bare bands' conductivity masses, averaged over each edge's carriers at 300 K", "program": "The DFT code and BoltzTraP2 26.3.1", "known_error": "We have no test on magnets, whose masses depend strongly on the functional and the U."}, "notes": ["A carrier's mass is the harmonic mean over directions.", "The distance to the next band is the least at one k-point, among the states within 0.1 eV of the edge.", "The masses are averaged over magnetic domains.", "A density-of-states mass is that of one band with both spins which would hold as many carriers.", "The moments are held in their order, which a real crystal may have lost at 300 K. Another order, even of nearly the same energy, can halve or double a heavy mass.", "These masses can depend strongly on the U, and with the same U two codes differed by a quarter in one of our tests. Real carriers in such a crystal may hop as small polarons, which are left out.", "Coordinates of k are in the reciprocal axes of the conventional cell.", "The remaining notes are on the crystal's structure and ground state.", "r²SCAN+U can choose the wrong magnetic order, or give one to a crystal that really has none."], "caution": "Some of these results are doubtful; see the notes after them.", "values": {"electron_mass_mₑ": 1.7, "electron_masses_by_direction_mₑ": {"in the ab plane": 1.8, "along c": 1.6}, "electron_density_of_states_mass_mₑ": 3.2, "effective_density_of_conduction_states_at_300_K_per_cm3": 1.4e+20, "conduction_bottom_at": "near k = (0, 0.3, 0.56)", "distance_to_the_next_conduction_band_of_its_spin_eV": 1.68, "distance_to_the_conduction_bottom_of_the_other_spin_eV": 0.86, "hole_mass_mₑ": 1.9, "hole_masses_by_direction_mₑ": {"in the ab plane": 1.7, "along c": 2.4}, "hole_density_of_states_mass_mₑ": 1.6, "effective_density_of_valence_states_at_300_K_per_cm3": 5e+19, "valence_top_at": "zone-boundary point k = (0.5, 0, 0.5)", "distance_to_the_next_valence_band_of_its_spin_eV": 1.19, "distance_to_the_valence_top_of_the_other_spin_eV": 0.91}, "structure": {"cell": {"a": 5.029, "c": 13.822}, "sites": [["Fe", "3a", 0, 0, 0], ["Pd", "3b", 0, 0, 0.5], ["F", "18f", 0.0077, 0.3644, 0.7478]], "relaxed_in": "r²SCAN+U (U = 2.5 eV on Fe)", "starting_structure": "a calculated one, made by putting other elements into a structure from the Materials Project or the Crystallography Open Database and relaxing it with the learned potential PET-OMat"}, "ground_state": {"method": "r²SCAN+U", "program": "dft", "energy_above_hull_meV_per_atom": 45, "magnetic_order": "ferrimagnetic", "kind_of_order_is_decided_in_this_method": false}, "notes_on_the_results": {"notes": ["HSE06 puts the conduction bottom at zone-boundary point k = (0, 0.5, 1), so the electrons' masses may differ from these.", "The gap of these bands, 0.49 eV, is well under HSE06's, 2.08, but HSE06 can overstate the gaps of such compounds, so either may be the nearer.", "The real crystal may be a metal, without these band edges.", "The remaining notes are on the crystal's structure and ground state.", "The magnetic order is undecided, since the states that were compared may fill their orbitals differently.", "A distortion to a lower symmetry strains the crystal by up to 2.6% and shifts atoms by up to 0.08 Å, which is averaged out in the structure that is given.", "The crystal has moments on Pd, which has no U, and in our tests on such compounds the gap in r²SCAN+U was typically a third of HSE06's."]}, "run_times": {"this_property": ["r²SCAN+U single point with band energies, 6 runs (8 atoms, 432 k-points, spin-polarised): from 11 s (bands at 1 k-point) to 21 s (bands at 320 k-points) on 16 vCPUs (AMD EPYC), summing to 1.8 min.", "BoltzTraP2, band interpolation and Boltzmann transport (8 atoms, 2 bands, 826 irreducible k-points): 22 s on 4 vCPUs (AMD EPYC).", "Together these used 30 vCPU-minutes."]}}